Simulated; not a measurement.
{"formula": "Ca(H2SO4)2(HSO4)2", "space_group": "P-1", "property": "surface energy and band edges", "of": {"face": "(0 1 0)", "termination": "2 H (out of H2O2), with 2 O (out of H2O2) at 0.54 Å and O at 1.24 Å beneath it as cut"}, "method": {"name": "r²SCAN+rVV10 on a slab, with HSE06 for the band edges that are marked so", "program": "dft", "known_error": "In our tests on ten faces, ionisation energies were on average 0.4 eV off in HSE06 and 0.8 in r²SCAN, and up to 1.1 and 1.7 too low (MgO), and seven faces' affinities 0.3 and 0.4 eV off on average, and up to 0.9 and 1.2; the surface energy is untested."}, "notes": ["The band edges are the crystal's own, and leave out the face's states in the gap.", "Layers, chains or molecules can stay where the learned potential left them, with forces under the limit, so the outer atoms' moves are unsure.", "The cut isn't flat, but goes round some atoms.", "The cut breaks only hydrogen bonds, 9.7 H···O (1.51 to 1.58 Å) per nm², for the two new faces together.", "The slab is bare and stoichiometric. A learned potential (PET-OMat) chose its cut and starting positions, from which r²SCAN+rVV10 relaxed it, with its middle held. A reconstruction may have been missed.", "The remaining notes are on the crystal's structure and ground state.", "The gap in r²SCAN+rVV10 is typically 20 to 30% too narrow, by our tests."], "caution": "Some of these results are doubtful; see the notes after them.", "structure": {"cell": {"a": 5.262, "b": 7.854, "c": 8.13, "alpha": 88.18, "beta": 73.66, "gamma": 78.32}, "sites": [["Ca", "1a", 0, 0, 0], ["H", "2i", 0.2522, 0.0333, 0.4141], ["H", "2i", 0.2896, 0.4723, 0.6553], ["H", "2i", 0.3273, 0.5304, 0.1911], ["S", "2i", 0.0806, 0.3398, 0.26], ["S", "2i", 0.4697, 0.8205, 0.2481], ["O", "2i", 0.0325, 0.754, 0.8418], ["O", "2i", 0.1468, 0.5452, 0.6054], ["O", "2i", 0.2266, 0.464, 0.1349], ["O", "2i", 0.2594, 0.2406, 0.3489], ["O", "2i", 0.2732, 0.1276, 0.7744], ["O", "2i", 0.3482, 0.8738, 0.1101], ["O", "2i", 0.273, 0.9045, 0.4202], ["O", "2i", 0.4896, 0.6325, 0.2758]], "relaxed_in": "r²SCAN+rVV10", "starting_structure": "a calculated one from the Materials Project", "slab": {"atoms": 81, "thickness_A": 23.1, "surface_cell": {"a": 5.26, "b": 8.13, "gamma": 106.3}}}, "values": {"surface_energy_J_per_m2": 0.27, "ionisation_energy_eV": 8.84, "electron_affinity_eV": 2.07, "ionisation_energy_hse06_eV": 9.74, "electron_affinity_hse06_eV": 1.67, "gap_at_face_eV": 6.41, "filled_surface_states_above_valence_top_eV": 0.36, "tensile_surface_stress_averaged_over_directions_N_per_m": 0.5, "outer_atoms_move_out_from_slab_middle_A": {"H": -1.02}}, "ground_state": {"method": "r²SCAN+rVV10", "program": "dft", "energy_above_hull_meV_per_atom": 4, "magnetic_order": "none"}, "notes_on_the_results": {"notes": ["Relaxing forms new H–O bonds of 1.09 Å.", "It moves H atoms by up to 2.1 Å, so the values are of a face that has rearranged, and may no longer end as it was cut.", "The gap is wider than any in our tests, so the band edges may be off by more than in those.", "The remaining notes are on the crystal's structure and ground state.", "Learned potentials relaxed some other structures of this formula and put them higher, and DFT didn't calculate them, so one may still be lower."]}, "run_times": {"this_property": ["The learned potential PET-OMat, first guess at the structure, which DFT may not use (27 atoms): 12 s on 4 vCPUs (AMD EPYC).", "The learned potential PET-OMat, screening and relaxations of candidate slabs, 3 runs (at most 128 atoms): from 2.9 min (1 face) to 8.8 min (12 faces) on 16 vCPUs (Intel Xeon), summing to 17 min.", "r²SCAN+rVV10 relaxation in a fixed cell, 7 runs (cell with vacuum): from 35 s (54 atoms, 12 k-points, 8 steps) to 93 s (81 atoms, 8 k-points, 13 steps) on 16 vCPUs (AMD EPYC), summing to 7.4 min.", "r²SCAN+rVV10 single point, 13 runs: from 7 s (27 atoms, 48 k-points) to 34 s (108 atoms, 8 k-points, cell with vacuum) on 16 vCPUs (AMD EPYC), summing to 4.2 min.", "r²SCAN+rVV10 single point with band energies, 4 runs: from 5 s (27 atoms, 32 k-points, bands at 1 k-point) to 76 s (108 atoms, 8 k-points, bands at 22 k-points, cell with vacuum) on 16 vCPUs (AMD EPYC), summing to 3.8 min.", "r²SCAN+rVV10 single point with band energies (27 atoms, 18 k-points, bands at 1 k-point): 11 s on 4 vCPUs (AMD EPYC).", "HSE06 single point with band energies (27 atoms, 18 k-points, bands at 1 k-point): 13 s on 16 vCPUs (AMD EPYC).", "HSE06 single point, 3 runs (6 k-points, cell with vacuum): from 50 s (54 atoms) to 1.9 min (81 atoms) on 16 vCPUs (AMD EPYC), summing to 3.6 min.", "Together these used 9.7 vCPU-hours.", "These runs were for 4 cuts of its faces together."]}}